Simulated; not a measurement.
{"formula": "NiPt4Cu3", "space_group": "I4/mmm", "property": "relaxed structure and formation energy", "method": {"name": "r²SCAN", "program": "our DFT code", "known_error": "On magnetic metals in our tests, it missed measured formation enthalpies by 0.08 eV per atom and volumes by 2% on average. Its competing phases and elements may have used any of our builds. Put on one zero, their energies agreed within 0.13 meV per atom in nine of ten, but about one magnetic run in fifty ended in another state."}, "notes": ["A learned potential took the relaxation's first steps, and DFT finished it. No distortion of lower symmetry was looked for, except any that an order of spins or orbitals brings, so the crystal may be unstable against one.", "The values with spin–orbit coupling rest on a further run, with no atom moved and the spins started along c. All the others leave it out. In our tests on six compounds, our DFT code and VASP differed by 0.01 eV per atom on average in the coupling's effect on the formation energy.", "The hull is built from a list of measured and predicted phases of these elements, in the same method. Most of those were relaxed by a learned potential and then loosely by DFT, which in a few left the potential's cell as it was.", "In our tests the cohesive energies of 22 transition metals missed by 0.4 eV per atom on average, and a compound carries its elements' errors in proportion.", "The states at the Fermi level are averaged over about 0.1 eV.", "A label such as Cu1 counts that element's sites, in the structure's order.", "The formation energy is relative to ferromagnetic fcc Ni, fcc Pt and fcc Cu.", "Our list of phases has no other structure of this formula, so none was compared.", "r²SCAN can give a metal moments that are too large, or that the real one lacks, and can choose the wrong order."], "structure": {"cell": {"a": 3.879, "c": 14.231}, "sites": [["Ni", "2a", 0, 0, 0], ["Pt", "8g", 0, 0.5, 0.1236], ["Cu", "2b", 0, 0, 0.5], ["Cu", "4e", 0, 0, 0.2498]], "relaxed_in": "r²SCAN", "before_relaxation": {"source": "a calculated one from the Alexandria database", "space_group": "I4/mmm", "cell": {"a": 3.89, "c": 14.595}, "sites": [["Ni", "2a", 0, 0, 0], ["Pt", "8g", 0, 0.5, 0.1236], ["Cu", "2b", 0, 0, 0.5], ["Cu", "4e", 0, 0, 0.2496]]}}, "values": {"formation_energy_eV_per_atom": -0.151, "energy_above_hull_meV_per_atom": 20, "cohesive_energy_eV_per_atom": 5.03, "band_gap_eV": 0.0, "states_at_fermi_level_per_eV_per_atom": 0.67, "unenhanced_sommerfeld_coefficient_mJ_per_K2_per_mol_of_atoms": 1.58, "density_g_per_cm3": 15.97, "volume_Å3_per_atom": 13.39, "magnetic_order": "antiferromagnetic", "kind_of_order_is_decided_in_this_method": true, "net_moment_μB_per_formula_unit": 0.0, "formation_energy_with_spin_orbit_eV_per_atom": -0.138, "band_gap_with_spin_orbit_eV": 0.0, "states_at_fermi_level_with_spin_orbit_per_eV_per_atom": 0.71, "dimensions_of_bonding": 3, "is_polar": false, "nearest_neighbours_Å": {"Ni–Pt": 2.62, "Pt–Cu": 2.62}, "neighbours": {"Ni": "8 Pt at 2.62 Å and 4 Cu at 2.74 Å [cuboctahedron]", "Pt": "2 Ni at 2.62 Å, 6 Cu (2 at 2.62, 2 at 2.64 and 2 at 2.65 Å) and 4 Pt at 2.74 Å [cuboctahedron]", "Cu1": "8 Pt at 2.62 Å and 4 Ni at 2.74 Å [cuboctahedron]", "Cu2": "8 Pt (4 at 2.64 and 4 at 2.65 Å) and 4 Cu at 2.74 Å [cuboctahedron]"}, "shortest_distances_of_other_pairs_Å": {"Ni–Ni": 3.88}, "lowest_mixture_of_other_formulas": [{"formula": "PtCu", "space_group": "R-3m", "share_of_atoms": 0.75, "formation_energy_eV_per_atom": -0.184, "structure_is_from": "the Materials Project"}, {"formula": "NiPt", "space_group": "P4/mmm", "share_of_atoms": 0.25, "formation_energy_eV_per_atom": -0.132, "structure_is_from": "the Materials Project"}], "energy_above_that_mixture_meV_per_atom": 20}, "run_times": {"relaxation_and_ground_state": ["The learned potential PET-OMat, first guess at the structure, which DFT may not use (8 atoms): 11 s on 4 vCPUs (AMD EPYC).", "Our DFT code, r²SCAN single point, 7 runs: from 9 s (8 atoms, 400 k-points, light settings) to 34 s (8 atoms, 800 k-points, spin-polarised) on 4 vCPUs (AMD EPYC), summing to 2.3 min.", "Our DFT code, r²SCAN single point, 5 runs (spin-polarised): from 14 s (16 atoms, 200 k-points, light settings) to 42 s (32 atoms, 200 k-points) on 16 vCPUs (AMD EPYC), summing to 2.4 min.", "Our DFT code, r²SCAN relaxation, 2 runs (400 k-points, spin-polarised): 7 s (8 atoms, 7 steps) and 29 s (16 atoms, 4 steps) on 16 vCPUs (AMD EPYC).", "Our DFT code, r²SCAN single point with band energies (32 atoms, 200 k-points, bands at 77 k-points, spin-polarised): 91 s on 16 vCPUs (AMD EPYC).", "Our DFT code, r²SCAN single point with density of states (32 atoms, 64 k-points, 512-point k-mesh for the density of states, spin-polarised): 40 s on 16 vCPUs (AMD EPYC).", "Our DFT code, r²SCAN+SOC single point with density of states (32 atoms, 64 k-points, 512-point k-mesh for the density of states): 5.2 min on 16 vCPUs (AMD EPYC).", "Together these used 2.9 vCPU-hours."]}}